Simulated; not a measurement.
{"formula": "C15H16N4O2", "space_group": "Cc", "property": "electric field gradients and quadrupole couplings", "method": {"name": "r²SCAN+rVV10", "program": "dft", "known_error": "In our tests on 74 crystals, 83 quadrupole couplings of various elements lay typically 10% from the measured ones, and within 25% four times in five, though small ones can be far off."}, "notes": ["The gradients are for atoms at rest. Vzz is the tensor's principal value of largest size. A coupling is the size of eQVzz/h, for the isotope's tabulated quadrupole moment Q (Stone, IAEA, INDC(NDS)-0833, 2021). A site's number counts its element's sites in the structure's order.", "Our tests had no ²H, and no ¹⁴N in a molecule. Where water or a CH₃, NH₃ or NH₄ group turns, a measured coupling is an average, and can be far smaller.", "The remaining notes are on the crystal's structure and ground state.", "In a crystal of molecules, the gap in r²SCAN+rVV10 was typically 35 to 45% narrower than by G₀W₀ in our tests."], "values": {"sites": {"C1": {"Vzz_1e21_V_per_m2": 3.99, "asymmetry": 0.06}, "C2": {"Vzz_1e21_V_per_m2": 3.46, "asymmetry": 0.11}, "C3": {"Vzz_1e21_V_per_m2": 3.17, "asymmetry": 0.14}, "C4": {"Vzz_1e21_V_per_m2": 3.26, "asymmetry": 0.65}, "C5": {"Vzz_1e21_V_per_m2": 3.8, "asymmetry": 0.03}, "C6": {"Vzz_1e21_V_per_m2": 3.19, "asymmetry": 0.07}, "C7": {"Vzz_1e21_V_per_m2": 2.48, "asymmetry": 0.49}, "C8": {"Vzz_1e21_V_per_m2": 3.42, "asymmetry": 0.34}, "C9": {"Vzz_1e21_V_per_m2": 2.97, "asymmetry": 0.32}, "C10": {"Vzz_1e21_V_per_m2": -0.67, "asymmetry": 0.72}, "C11": {"Vzz_1e21_V_per_m2": 2.95, "asymmetry": 0.57}, "C12": {"Vzz_1e21_V_per_m2": 2.98, "asymmetry": 0.35}, "C13": {"Vzz_1e21_V_per_m2": 3.14, "asymmetry": 0.15}, "C14": {"Vzz_1e21_V_per_m2": 2.43, "asymmetry": 0.59}, "C15": {"Vzz_1e21_V_per_m2": 3.32, "asymmetry": 0.38}, "H1": {"Vzz_1e21_V_per_m2": 2.72, "asymmetry": 0.04, "isotope": "2H", "quadrupole_coupling_size_MHz": 0.188, "highest_NQR_line_MHz": 0.143}, "H2": {"Vzz_1e21_V_per_m2": 2.87, "asymmetry": 0.04, "isotope": "2H", "quadrupole_coupling_size_MHz": 0.198, "highest_NQR_line_MHz": 0.15}, "H3": {"Vzz_1e21_V_per_m2": 2.88, "asymmetry": 0.04, "isotope": "2H", "quadrupole_coupling_size_MHz": 0.199, "highest_NQR_line_MHz": 0.152}, "H4": {"Vzz_1e21_V_per_m2": 2.6, "asymmetry": 0.08, "isotope": "2H", "quadrupole_coupling_size_MHz": 0.179, "highest_NQR_line_MHz": 0.138}, "H5": {"Vzz_1e21_V_per_m2": 2.84, "asymmetry": 0.02, "isotope": "2H", "quadrupole_coupling_size_MHz": 0.196, "highest_NQR_line_MHz": 0.148}, "H6": {"Vzz_1e21_V_per_m2": 2.89, "asymmetry": 0.04, "isotope": "2H", "quadrupole_coupling_size_MHz": 0.2, "highest_NQR_line_MHz": 0.152}, "H7": {"Vzz_1e21_V_per_m2": 3.18, "asymmetry": 0.15, "isotope": "2H", "quadrupole_coupling_size_MHz": 0.22, "highest_NQR_line_MHz": 0.174}, "H8": {"Vzz_1e21_V_per_m2": 2.72, "asymmetry": 0.06, "isotope": "2H", "quadrupole_coupling_size_MHz": 0.188, "highest_NQR_line_MHz": 0.144}, "H9": {"Vzz_1e21_V_per_m2": 2.74, "asymmetry": 0.06, "isotope": "2H", "quadrupole_coupling_size_MHz": 0.19, "highest_NQR_line_MHz": 0.145}, "H10": {"Vzz_1e21_V_per_m2": 2.79, "asymmetry": 0.07, "isotope": "2H", "quadrupole_coupling_size_MHz": 0.193, "highest_NQR_line_MHz": 0.148}, "H11": {"Vzz_1e21_V_per_m2": 3.16, "asymmetry": 0.16, "isotope": "2H", "quadrupole_coupling_size_MHz": 0.219, "highest_NQR_line_MHz": 0.173}, "H12": {"Vzz_1e21_V_per_m2": 2.73, "asymmetry": 0.03, "isotope": "2H", "quadrupole_coupling_size_MHz": 0.189, "highest_NQR_line_MHz": 0.143}, "H13": {"Vzz_1e21_V_per_m2": 2.7, "asymmetry": 0.05, "isotope": "2H", "quadrupole_coupling_size_MHz": 0.187, "highest_NQR_line_MHz": 0.143}, "H14": {"Vzz_1e21_V_per_m2": 2.73, "asymmetry": 0.03, "isotope": "2H", "quadrupole_coupling_size_MHz": 0.189, "highest_NQR_line_MHz": 0.143}, "H15": {"Vzz_1e21_V_per_m2": 2.88, "asymmetry": 0.06, "isotope": "2H", "quadrupole_coupling_size_MHz": 0.199, "highest_NQR_line_MHz": 0.152}, "H16": {"Vzz_1e21_V_per_m2": 2.78, "asymmetry": 0.06, "isotope": "2H", "quadrupole_coupling_size_MHz": 0.192, "highest_NQR_line_MHz": 0.147}, "O1": {"Vzz_1e21_V_per_m2": -14.4, "asymmetry": 0.34, "isotope": "17O", "quadrupole_coupling_size_MHz": 8.9, "highest_NQR_line_MHz": 2.61}, "O2": {"Vzz_1e21_V_per_m2": -14.3, "asymmetry": 0.45, "isotope": "17O", "quadrupole_coupling_size_MHz": 8.84, "highest_NQR_line_MHz": 2.56}, "N1": {"Vzz_1e21_V_per_m2": -9.95, "asymmetry": 0.33, "Vzz_axis": "at 58° to its shortest bond (to C)", "isotope": "14N", "quadrupole_coupling_size_MHz": 4.92, "highest_NQR_line_MHz": 4.1}, "N2": {"Vzz_1e21_V_per_m2": -6.29, "asymmetry": 0.49, "Vzz_axis": "at 88° to the line to its nearest atom, an H", "isotope": "14N", "quadrupole_coupling_size_MHz": 3.11, "highest_NQR_line_MHz": 2.71}, "N3": {"Vzz_1e21_V_per_m2": -9.85, "asymmetry": 0.31, "Vzz_axis": "at 58° to its shortest bond (to C)", "isotope": "14N", "quadrupole_coupling_size_MHz": 4.87, "highest_NQR_line_MHz": 4.03}, "N4": {"Vzz_1e21_V_per_m2": -6.54, "asymmetry": 0.44, "Vzz_axis": "at 87° to the line to its nearest atom, an H", "isotope": "14N", "quadrupole_coupling_size_MHz": 3.23, "highest_NQR_line_MHz": 2.78}}}, "structure": {"cell": {"a": 16.092, "b": 9.723, "c": 9.62, "beta": 110.99}, "sites": [["C", "4a", 0, 0.0317, 0], ["C", "4a", 0.0183, 0.0978, 0.8863], ["C", "4a", 0.1087, 0.4284, 0.307], ["C", "4a", 0.1109, 0.3008, 0.3737], ["C", "4a", 0.1418, 0.4397, 0.1924], ["C", "4a", 0.1752, 0.323, 0.1479], ["C", "4a", 0.1762, 0.2006, 0.2233], ["C", "4a", 0.2174, 0.0747, 0.1851], ["C", "4a", 0.2731, 0.1568, 0.7675], ["C", "4a", 0.3742, 0.1409, 0.8157], ["C", "4a", 0.3729, 0.3219, 0.447], ["C", "4a", 0.4174, 0.0742, 0.9684], ["C", "4a", 0.4261, 0.4266, 0.5316], ["C", "4a", 0.4609, 0.299, 0.3075], ["C", "4a", 0.4793, 0.2282, 0.1827], ["H", "4a", 0.0425, 0.0505, 0.5629], ["H", "4a", 0.0753, 0.0701, 0.8578], ["H", "4a", 0.0818, 0.5176, 0.3438], ["H", "4a", 0.0855, 0.7128, 0.9635], ["H", "4a", 0.1414, 0.4612, 0.6406], ["H", "4a", 0.2018, 0.6752, 0.5592], ["H", "4a", 0.2137, 0.0144, 0.8721], ["H", "4a", 0.2456, 0.8078, 0.1521], ["H", "4a", 0.2558, 0.7679, 0.3368], ["H", "4a", 0.3147, 0.7134, 0.969], ["H", "4a", 0.3541, 0.1486, 0.1133], ["H", "4a", 0.3895, 0.0771, 0.7344], ["H", "4a", 0.386, 0.0253, 0.4691], ["H", "4a", 0.4037, 0.2424, 0.8151], ["H", "4a", 0.4096, 0.4738, 0.6205], ["H", "4a", 0.4877, 0.0554, 0.9902], ["O", "4a", 0.0528, 0.2607, 0.6697], ["O", "4a", 0.2392, 0.072, 0.0736], ["N", "4a", 0.145, 0.1889, 0.3341], ["N", "4a", 0.229, 0.0297, 0.7794], ["N", "4a", 0.3889, 0.2594, 0.3359], ["N", "4a", 0.4111, 0.1555, 0.0904]], "relaxed_in": "r²SCAN+rVV10", "starting_structure": "a measured one from the Crystallography Open Database"}, "ground_state": {"method": "r²SCAN+rVV10", "program": "dft", "energy_above_hull_meV_per_atom": 177, "magnetic_order": "none"}, "notes_on_the_results": {"notes": ["By Löwdin's projections, N1's p orbital along the axis of Vzz holds 1.62 electrons, and the two across it 1.14 each on average; N3's p orbital along the axis of Vzz holds 1.62 electrons, and the two across it 1.14 each on average; N4's p orbital along the axis of Vzz holds 1.58 electrons, and the two across it 1.24 each on average. These counts move charge from anions to cations, so they compare only between sites with like neighbours, and to about 0.03 electron. In our tests such counts followed large changes of a gradient, but not always those of about 10%.", "The remaining notes are on the crystal's structure and ground state.", "Its volume ends 8% smaller than in the measured structure from which it began. The calculation leaves out thermal and zero-point expansion."]}, "run_times": {"this_property": ["r²SCAN+rVV10 single point with electric field gradients (74 atoms, 60 k-points): 39 s on 16 vCPUs (AMD EPYC).", "r²SCAN+rVV10 single point (74 atoms, 60 k-points): 31 s on 16 vCPUs (AMD EPYC).", "Together these used 19 vCPU-minutes."]}}